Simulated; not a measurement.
{"formula": "Bi2OS2", "space_group": "Cmc2_1", "property": "refractive index and optical absorption", "method": {"name": "r²SCAN with spin–orbit coupling, by independent particles, with the shift that would give HSE06's gap without the coupling, and without excitons, local fields or phonons", "program": "dft", "known_error": "In our tests it missed 15 measured gaps of compounds of Tl, Pb or Bi by 0.4 eV on average, mostly too low, and eight refractive indices were 4% too high."}, "notes": ["Each transition is smeared by 0.1 eV, which limits how well an onset is placed.", "The remaining notes are on the crystal's structure and ground state.", "Without spin–orbit coupling, the gap in r²SCAN of a compound of Pb, Bi or Po can be far wider than the real one, as it is in PbTe and Bi₂Te₃.", "With spin–orbit coupling a gap in r²SCAN is usually too narrow, so it needn't be nearer the real one than the gap without."], "caution": "Some of these results are doubtful; see the notes after them.", "structure": {"cell": {"a": 3.924, "b": 15.401, "c": 7.515}, "sites": [["Bi", "4a", 0, 0.0577, 0], ["Bi", "4a", 0, 0.3298, 0.1389], ["O", "4a", 0, 0.1005, 0.7203], ["S", "4a", 0, 0.2989, 0.5002], ["S", "4a", 0, 0.4545, 0.8685]], "relaxed_in": "r²SCAN", "starting_structure": "a calculated one from the Alexandria database"}, "values": {"refractive_index_at_long_wavelengths": 3.32, "electronic_permittivity": 11.0, "refractive_index_at_589_nm": 4.34, "refractive_index_at_589_nm_by_polarisation": {"along a": 4.77, "along b": 4.31, "along c": 3.92}, "birefringence_at_long_wavelengths": 0.38, "birefringence_at_589_nm": 0.849, "abbe_number": null, "onset_of_direct_absorption_at_1_per_μm_eV": 1.68, "onset_above_band_gap_eV": 0.35, "onset_of_direct_absorption_at_10_per_μm_eV": 2.14, "direct_absorption_at_589_nm_per_μm": 8.2, "efficiency_of_an_ideal_solar_cell_0.5_μm_thick_by_direct_absorption_percent": 21.6}, "ground_state": {"method": "r²SCAN", "program": "dft", "energy_above_hull_meV_per_atom": 33, "magnetic_order": "none"}, "notes_on_the_results": {"notes": ["Every transition is moved up by 0.33 eV, which without the coupling would make the least direct gap 2.18 eV, as in HSE06. The coupling narrows r²SCAN's least direct gap by 0.57 eV, to 1.28 eV, which the shift makes 1.62 eV. It narrows r²SCAN's band gap by 0.72 eV, and the same change turns the 2.05 eV in HSE06 into 1.33 eV.", "Some polarisation reaches 1 per μm at 1.63 eV, and at 1.86 eV all of them do, a spread of 0.23 eV. By axis, it is first reached at 1.86 eV along a, 1.63 eV along b and 1.67 eV along c.", "Up to 9 eV, the mean ε₂, smoothed, has a peak of 16 at 3.2 eV.", "Light of 589 nm lies above the direct gap, so the index there is the real part of a complex one, which we haven't tested and which can change fast with the wavelength. The mean index rises by 0.1802 from 656 to 486 nm, for an Abbe number of 18.6, which doesn't count, since the crystal absorbs at or near those wavelengths.", "Sunlight (AM1.5G) offers 35.3 mA/cm² above the band gap of 1.33 eV, of which a film 500 nm thick on a mirror, with no reflection at its front, absorbs 23.0 by direct transitions. With only the radiative loss of a perfect absorber with that gap, a film's efficiency would be 21.6%.", "Without the coupling, by the same functional and shift, absorption would reach 1 per μm at 2.36 eV, which is 0.31 eV above its band gap of 2.05 eV; the spread between polarisations would be 0.23 eV; the index at 589 nm would be 3.60; a film's efficiency would be 13.4%.", "The remaining notes are on the crystal's structure and ground state.", "The crystal lies 33 meV per atom above another structure of this formula, one from the Materials Project in space group P4/nmm."]}, "run_times": {"this_property": ["r²SCAN single point (10 atoms, 48 k-points): 8 s on 4 vCPUs (AMD EPYC).", "HSE06 single point with band energies (10 atoms, 48 k-points, bands at 4 k-points): 27 s on 16 vCPUs (AMD EPYC).", "r²SCAN+SOC single point with band energies (10 atoms, 48 k-points, with a search for the band edges over many further k-points): 39 s on 16 vCPUs (Intel Xeon).", "r²SCAN+SOC single point with independent-particle optics (10 atoms, 80 k-points, 5,120-point k-mesh for the optics, 86 empty bands): 21 min on 32 vCPUs (AMD EPYC).", "r²SCAN single point with independent-particle optics (10 atoms, 80 k-points, 5,120-point k-mesh for the optics, 43 empty bands): 4.2 min on 16 vCPUs (AMD EPYC).", "r²SCAN single point with independent-particle optics (10 atoms, 80 k-points, 43 empty bands): 2.0 min on 4 vCPUs (AMD EPYC).", "Together these used 13 vCPU-hours."]}}